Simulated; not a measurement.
{"formula": "BaMgGeS4", "space_group": "Fdd2", "property": "refractive index and optical absorption", "method": {"name": "r²SCAN+rVV10 by independent particles, moved to HSE06's gap, without excitons, local fields, phonons or spin–orbit coupling", "program": "dft", "known_error": "In our tests on 54 crystals with direct gaps over 1.2 eV, it missed the refractive index measured below the gap by 3% on average, while Abbe numbers were about a quarter too high, and absorption near the edge was often only half the measured."}, "notes": ["The onsets share the error of HSE06's gap. In our tests on 150 semiconductors to which it gave 1 to 4 eV, HSE06 missed the measured gap by 0.3 eV on average, and was up to about 1 eV too narrow in ionic ones.", "The remaining notes are on the crystal's structure and ground state.", "The gap in r²SCAN+rVV10 is typically 20 to 30% too narrow, by our tests."], "structure": {"cell": {"a": 21.175, "b": 21.765, "c": 12.59}, "sites": [["Ba", "8a", 0, 0, 0], ["Ba", "8a", 0, 0, 0.4906], ["Ba", "16b", 0.0033, 0.2485, 0.9954], ["Mg", "16b", 0.0764, 0.3745, 0.2832], ["Mg", "16b", 0.1107, 0.3763, 0.7525], ["Ge", "16b", 0.0684, 0.125, 0.206], ["Ge", "16b", 0.1116, 0.1253, 0.7468], ["S", "16b", 0.0257, 0.375, 0.6267], ["S", "16b", 0.032, 0.1239, 0.8596], ["S", "16b", 0.048, 0.1265, 0.3775], ["S", "16b", 0.0514, 0.3753, 0.0968], ["S", "16b", 0.1171, 0.206, 0.6384], ["S", "16b", 0.1176, 0.0457, 0.6363], ["S", "16b", 0.1195, 0.0441, 0.1404], ["S", "16b", 0.1199, 0.205, 0.1384]], "relaxed_in": "r²SCAN+rVV10", "starting_structure": "a guess, made by putting other elements into another crystal's structure, and relaxing or resizing it with learned potentials"}, "values": {"refractive_index_at_long_wavelengths": 2.12, "electronic_permittivity": 4.5, "refractive_index_at_589_nm": 2.19, "refractive_index_at_589_nm_by_polarisation": {"along a": 2.19, "along b": 2.16, "along c": 2.23}, "birefringence_at_long_wavelengths": 0.053, "birefringence_at_589_nm": 0.063, "abbe_number": 22, "onset_of_direct_absorption_at_1_per_μm_eV": 4.24, "onset_above_band_gap_eV": 0.36, "onset_of_direct_absorption_at_10_per_μm_eV": 4.61, "direct_absorption_at_589_nm_per_μm": 0, "efficiency_of_an_ideal_solar_cell_0.5_μm_thick_by_direct_absorption_percent": 0.0}, "ground_state": {"method": "r²SCAN+rVV10", "program": "dft", "energy_above_hull_meV_per_atom": 10, "magnetic_order": "none"}, "notes_on_the_results": {"notes": ["Every transition is moved up by 0.74 eV, which makes the least direct gap 3.88 eV, as in HSE06. That is also its band gap.", "The transition across r²SCAN+rVV10's least direct gap, at Γ, is forbidden or nearly so: its Kane energy 2|p|²/m is under 0.01 eV. The first transition at that point whose mean Kane energy is 1 eV or more lies 0.68 eV higher.", "Direct absorption that is under 1 per μm, but can still matter in a thick piece, begins at the least direct gap of 3.88 eV.", "Some polarisation reaches 1 per μm at 4.22 eV, and at 4.36 eV all of them do, a spread of 0.14 eV. By axis, it is first reached at 4.26 eV along a, 4.36 eV along b and 4.22 eV along c.", "Up to 11 eV, the mean ε₂, smoothed by 0.1 eV, has peaks of 3.6 at 4.9 eV and 9.4 at 7.2 eV."]}, "run_times": {"this_property": ["HSE06 single point with band energies (56 atoms, 4 k-points, bands at 3 k-points): 2.0 min on 32 vCPUs (Intel Xeon).", "r²SCAN+rVV10 single point with independent-particle optics (56 atoms, 16 k-points, 8-point k-mesh for the optics, 532 bands, k·p interpolation between the k-points): 3.8 min on 16 vCPUs (Intel Xeon).", "r²SCAN+rVV10 single point with independent-particle optics (56 atoms, 16 k-points, 1 k-point for the optics, 153 empty bands): 2.7 min on 16 vCPUs (Intel Xeon).", "Together these used 2.8 vCPU-hours."]}}